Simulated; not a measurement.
{"material": "GaAs₀.₉₃₇₅P₀.₀₆₂₅/Ge on GaAs(110)", "family": "junctions between semiconductors of different families", "design": {"substrate": "GaAs", "face": "110", "first": "GaAs0.9375P0.0625", "second": "Ge"}, "junction": "GaAs₀.₉₃₇₅P₀.₀₆₂₅/Ge on GaAs(110)", "substrate": "GaAs", "face": "110", "method": "VASP. Each layer is strained to the substrate's lattice and relaxed in r²SCAN+rVV10. Its band edges are HSE06's, plus the shift that spin–orbit coupling gives the valence edge in r²SCAN. A superlattice of the two, relaxed in r²SCAN, lines them up. An alloy's conduction edge is the centre of its lowest unfolded valley. Its valence edge comes from the centre of its cell's three top levels, split again by the standard three-band formula, with its parents' calculated splitting under this strain and the cell's own strength of spin–orbit coupling.", "check_against_measurements": {"summary": "Against 14 measured junctions between families, the barrier for holes missed by 0.38 eV on average and by up to 0.75. Ten have germanium or its tin alloy as one side, six of them from one laboratory, and all ten steps came out too large in size. Only two join a III–V to a II–VI, and both came out about 0.2 eV too small. The other two, with silicon and copper chloride, came out 0.6 eV too small, and silicon-rich layers were left out of these rules after that was seen. Ten were measured on (001), where the offset depends on the interface's make-up, and all were calculated on (110). Barriers for electrons missed by 0.34 on average, their changes were no better than predicting none, and the gaps weren't scored.", "properties": {"barrier for holes": {"bar": "missed, with values 0.38 eV off on average against a bar of 0.34, though its error in a change is 0.17 where predicting no change has 0.49", "least_change_taken_as_resolved": "0.65 eV"}}, "failed": {"barrier for electrons": "an error in a change of 0.34 eV, against a bar of 0.17 and 0.33 for predicting no change"}}, "limits": "The atoms are at rest and the interfaces abrupt. Each layer is taken as coherent and uniform, whether or not it could be grown so. This method's gaps are mostly too small, by up to about 0.3 eV in cubic III–V compounds, 0.5 in cubic II–VI ones and 0.9 in ZnO, so it can close a narrow gap that is really open. Real interfaces between families mix and dope each other, which is left out. Against the centre of the top levels in cells of 256 atoms, in r²SCAN without spin–orbit coupling, an alloy's valence edge was mostly within 0.04 eV, but up to 0.12 too low in alloys of very unlike anions, whose highest, partly localised level lay up to 0.18 above it. The small cell also mixes the valleys, so the conduction edge can lie 0.3 eV above the cell's lowest level, and is then uncertain by about 0.1.", "definition": "A barrier is the step in energy that a carrier meets in passing from the first layer into the second, as the mean of the superlattice's two interfaces. For electrons it is the second layer's conduction edge less the first's, and for holes the first layer's valence edge less the second's.", "barriers_eV": {"HSE06": {"electrons": -0.034, "holes": -0.603}, "HSE06 with spin–orbit coupling": {"electrons": -0.034, "holes": -0.604}}, "alignment_as_calculated": "of type I, with both carriers in the second layer, though its smaller barrier is near enough to zero for the method's error to change the type", "first_layer": {"material": "GaAs0.9375P0.0625", "cell": "one special quasirandom structure of 32 atoms", "unstrained_a_by_Vegards_law_A": 5.638, "mean_strain_in_plane_percent": 0.23, "strain_along_growth_axis_percent": -0.16, "mean_tensile_stress_in_plane_GPa": 0.4, "mean_bond_lengths_A": {"Ga–As": 2.448, "Ga–P": 2.385}, "band_gap_eV": {"HSE06": 1.444, "HSE06 with spin–orbit coupling": 1.349}, "HSE06_valleys_above_conduction_edge_eV": {"Γ": [0.0], "L": [0.31, 0.31, 0.35, 0.35], "Δ": [0.57, 0.57, 0.58], "X": [0.6, 0.6, 0.61]}, "splitting_of_top_two_valence_bands_from_its_parents_under_this_strain_eV": 0.017, "small_cells_own_highest_level_above_the_valence_edge_eV": 0.002, "structure_before_relaxing": {"cell_A": [[7.992, 0.0, 0.0], [0.0, 11.302, 0.0], [0.0, 0.0, 7.962]], "symbols": ["Ga", "As", "Ga", "As", "Ga", "As", "Ga", "As", "Ga", "As", "Ga", "As", "Ga", "As", "Ga", "As", "Ga", "As", "Ga", "As", "Ga", "As", "Ga", "As", "Ga", "As", "Ga", "As", "Ga", "As", "Ga", "P"], "positions_A": [[0.0, 0.0, 0.995], [0.0, 1.413, 2.986], [1.998, 2.826, 2.986], [1.998, 4.238, 0.995], [0.0, 0.0, 4.976], [0.0, 1.413, 6.967], [1.998, 2.826, 6.967], [1.998, 4.238, 4.976], [0.0, 5.651, 0.995], [0.0, 7.064, 2.986], [1.998, 8.476, 2.986], [1.998, 9.889, 0.995], [0.0, 5.651, 4.976], [0.0, 7.064, 6.967], [1.998, 8.476, 6.967], [1.998, 9.889, 4.976], [3.996, 0.0, 0.995], [3.996, 1.413, 2.986], [5.994, 2.826, 2.986], [5.994, 4.238, 0.995], [3.996, 0.0, 4.976], [3.996, 1.413, 6.967], [5.994, 2.826, 6.967], [5.994, 4.238, 4.976], [3.996, 5.651, 0.995], [3.996, 7.064, 2.986], [5.994, 8.476, 2.986], [5.994, 9.889, 0.995], [3.996, 5.651, 4.976], [3.996, 7.064, 6.967], [5.994, 8.476, 6.967], [5.994, 9.889, 4.976]]}, "structure_after_relaxing": {"cell_A": [[7.992, 0.0, 0.0], [0.0, 11.302, 0.0], [0.0, 0.0, 7.961]], "symbols": ["Ga", "As", "Ga", "As", "Ga", "As", "Ga", "As", "Ga", "As", "Ga", "As", "Ga", "As", "Ga", "As", "Ga", "As", "Ga", "As", "Ga", "As", "Ga", "As", "Ga", "As", "Ga", "As", "Ga", "As", "Ga", "P"], "positions_A": [[-0.002, -0.002, 0.995], [-0.008, 1.402, 2.994], [1.998, 2.812, 2.993], [1.998, 4.239, 0.995], [-0.047, -0.039, 4.975], [-0.008, 1.402, 6.957], [1.998, 2.812, 6.957], [1.998, 4.24, 4.975], [-0.006, 5.662, 0.995], [-0.008, 7.078, 2.993], [1.998, 8.476, 2.989], [1.998, 9.89, 0.995], [-0.0, 5.651, 4.975], [-0.008, 7.078, 6.958], [1.998, 8.476, 6.962], [1.998, 9.894, 4.975], [3.998, -0.002, 0.995], [4.004, 1.402, 2.994], [5.994, 2.823, 2.985], [5.994, 4.241, 0.995], [4.042, -0.039, 4.975], [4.004, 1.402, 6.957], [5.994, 2.823, 6.966], [5.994, 4.24, 4.975], [4.002, 5.662, 0.995], [4.004, 7.078, 2.993], [5.994, 8.512, 3.029], [5.994, 9.889, 0.995], [3.996, 5.651, 4.975], [4.004, 7.078, 6.958], [5.994, 8.512, 6.922], [5.994, 9.889, 4.975]]}}, "second_layer": {"material": "Ge", "cell": "four atoms", "unstrained_a_by_Vegards_law_A": 5.65, "mean_strain_in_plane_percent": 0.02, "strain_along_growth_axis_percent": 0.04, "mean_tensile_stress_in_plane_GPa": -0.0, "mean_bond_lengths_A": {"Ge–Ge": 2.447}, "band_gap_eV": {"HSE06": 0.806, "HSE06 with spin–orbit coupling": 0.711}, "HSE06_valleys_above_conduction_edge_eV": {"L": [0.0, 0.0, -0.0, -0.0], "Γ": [0.08], "Δ": [0.24, 0.24, 0.24], "X": [0.44, 0.44, 0.44]}, "r2SCAN_splitting_of_top_two_valence_bands_eV": 0.002, "structure_before_relaxing": {"cell_A": [[3.996, 0.0, 0.0], [0.0, 5.651, 0.0], [0.0, 0.0, 3.995]], "symbols": ["Ge", "Ge", "Ge", "Ge"], "positions_A": [[0.0, 0.0, 0.999], [0.0, 1.413, 2.996], [1.998, 2.826, 2.996], [1.998, 4.238, 0.999]]}, "structure_after_relaxing": {"cell_A": [[3.996, 0.0, 0.0], [0.0, 5.651, 0.0], [0.0, 0.0, 3.997]], "symbols": ["Ge", "Ge", "Ge", "Ge"], "positions_A": [[0.0, 0.0, 0.999], [-0.0, 1.413, 2.998], [1.998, 2.826, 2.998], [1.998, 4.238, 0.999]]}}, "superlattice_before_relaxing": {"cell_A": [[7.992, 0.0, 0.0], [0.0, 11.302, 0.0], [0.0, 0.0, 31.909]], "symbols": ["Ga", "As", "Ga", "As", "Ga", "As", "Ga", "As", "Ga", "As", "Ga", "As", "Ga", "As", "Ga", "As", "Ga", "As", "Ga", "As", "Ga", "As", "Ga", "As", "Ga", "As", "Ga", "As", "Ga", "As", "Ga", "P", "Ga", "As", "Ga", "As", "Ga", "As", "Ga", "As", "Ga", "As", "Ga", "As", "Ga", "As", "Ga", "As", "Ga", "As", "Ga", "As", "Ga", "As", "Ga", "As", "Ga", "As", "Ga", "As", "Ga", "As", "Ga", "P", "Ge", "Ge", "Ge", "Ge", "Ge", "Ge", "Ge", "Ge", "Ge", "Ge", "Ge", "Ge", "Ge", "Ge", "Ge", "Ge", "Ge", "Ge", "Ge", "Ge", "Ge", "Ge", "Ge", "Ge", "Ge", "Ge", "Ge", "Ge", "Ge", "Ge", "Ge", "Ge", "Ge", "Ge", "Ge", "Ge", "Ge", "Ge", "Ge", "Ge", "Ge", "Ge", "Ge", "Ge", "Ge", "Ge", "Ge", "Ge", "Ge", "Ge", "Ge", "Ge", "Ge", "Ge", "Ge", "Ge", "Ge", "Ge", "Ge", "Ge", "Ge", "Ge", "Ge", "Ge"], "positions_A": [[7.99, 11.3, 0.995], [7.984, 1.402, 2.994], [1.998, 2.812, 2.993], [1.998, 4.239, 0.995], [7.945, 11.263, 4.975], [7.984, 1.402, 6.957], [1.998, 2.812, 6.957], [1.998, 4.24, 4.975], [7.985, 5.662, 0.995], [7.984, 7.078, 2.993], [1.998, 8.476, 2.989], [1.998, 9.89, 0.995], [7.992, 5.651, 4.975], [7.984, 7.078, 6.958], [1.998, 8.476, 6.962], [1.998, 9.894, 4.975], [3.998, 11.3, 0.995], [4.004, 1.402, 2.994], [5.994, 2.823, 2.985], [5.994, 4.241, 0.995], [4.042, 11.263, 4.975], [4.004, 1.402, 6.957], [5.994, 2.823, 6.966], [5.994, 4.24, 4.975], [4.002, 5.662, 0.995], [4.004, 7.078, 2.993], [5.994, 8.512, 3.029], [5.994, 9.889, 0.995], [3.996, 5.651, 4.975], [4.004, 7.078, 6.958], [5.994, 8.512, 6.922], [5.994, 9.889, 4.975], [7.99, 11.3, 8.956], [7.984, 1.402, 10.954], [1.998, 2.812, 10.954], [1.998, 4.239, 8.956], [7.945, 11.263, 12.936], [7.984, 1.402, 14.918], [1.998, 2.812, 14.918], [1.998, 4.24, 12.936], [7.985, 5.662, 8.956], [7.984, 7.078, 10.953], [1.998, 8.476, 10.949], [1.998, 9.89, 8.956], [7.992, 5.651, 12.936], [7.984, 7.078, 14.919], [1.998, 8.476, 14.923], [1.998, 9.894, 12.936], [3.998, 11.3, 8.956], [4.004, 1.402, 10.954], [5.994, 2.823, 10.945], [5.994, 4.241, 8.956], [4.042, 11.263, 12.936], [4.004, 1.402, 14.918], [5.994, 2.823, 14.927], [5.994, 4.24, 12.936], [4.002, 5.662, 8.956], [4.004, 7.078, 10.953], [5.994, 8.512, 10.99], [5.994, 9.889, 8.956], [3.996, 5.651, 12.936], [4.004, 7.078, 14.919], [5.994, 8.512, 14.882], [5.994, 9.889, 12.936], [0.0, 0.0, 16.92], [0.0, 1.413, 18.919], [1.998, 2.826, 18.919], [1.998, 4.238, 16.92], [0.0, 0.0, 20.917], [0.0, 1.413, 22.916], [1.998, 2.826, 22.916], [1.998, 4.238, 20.917], [0.0, 0.0, 24.914], [0.0, 1.413, 26.913], [1.998, 2.826, 26.913], [1.998, 4.238, 24.914], [0.0, 0.0, 28.911], [0.0, 1.413, 30.909], [1.998, 2.826, 30.909], [1.998, 4.238, 28.911], [0.0, 5.651, 16.92], [0.0, 7.064, 18.919], [1.998, 8.477, 18.919], [1.998, 9.889, 16.92], [0.0, 5.651, 20.917], [0.0, 7.064, 22.916], [1.998, 8.477, 22.916], [1.998, 9.889, 20.917], [0.0, 5.651, 24.914], [0.0, 7.064, 26.913], [1.998, 8.477, 26.913], [1.998, 9.889, 24.914], [0.0, 5.651, 28.911], [0.0, 7.064, 30.909], [1.998, 8.477, 30.909], [1.998, 9.889, 28.911], [3.996, 0.0, 16.92], [3.996, 1.413, 18.919], [5.994, 2.826, 18.919], [5.994, 4.238, 16.92], [3.996, 0.0, 20.917], [3.996, 1.413, 22.916], [5.994, 2.826, 22.916], [5.994, 4.238, 20.917], [3.996, 0.0, 24.914], [3.996, 1.413, 26.913], [5.994, 2.826, 26.913], [5.994, 4.238, 24.914], [3.996, 0.0, 28.911], [3.996, 1.413, 30.909], [5.994, 2.826, 30.909], [5.994, 4.238, 28.911], [3.996, 5.651, 16.92], [3.996, 7.064, 18.919], [5.994, 8.477, 18.919], [5.994, 9.889, 16.92], [3.996, 5.651, 20.917], [3.996, 7.064, 22.916], [5.994, 8.477, 22.916], [5.994, 9.889, 20.917], [3.996, 5.651, 24.914], [3.996, 7.064, 26.913], [5.994, 8.477, 26.913], [5.994, 9.889, 24.914], [3.996, 5.651, 28.911], [3.996, 7.064, 30.909], [5.994, 8.477, 30.909], [5.994, 9.889, 28.911]]}, "superlattice_after_relaxing": {"cell_A": [[7.992, 0.0, 0.0], [0.0, 11.302, 0.0], [0.0, 0.0, 31.909]], "symbols": ["Ga", "As", "Ga", "As", "Ga", "As", "Ga", "As", "Ga", "As", "Ga", "As", "Ga", "As", "Ga", "As", "Ga", "As", "Ga", "As", "Ga", "As", "Ga", "As", "Ga", "As", "Ga", "As", "Ga", "As", "Ga", "P", "Ga", "As", "Ga", "As", "Ga", "As", "Ga", "As", "Ga", "As", "Ga", "As", "Ga", "As", "Ga", "As", "Ga", "As", "Ga", "As", "Ga", "As", "Ga", "As", "Ga", "As", "Ga", "As", "Ga", "As", "Ga", "P", "Ge", "Ge", "Ge", "Ge", "Ge", "Ge", "Ge", "Ge", "Ge", "Ge", "Ge", "Ge", "Ge", "Ge", "Ge", "Ge", "Ge", "Ge", "Ge", "Ge", "Ge", "Ge", "Ge", "Ge", "Ge", "Ge", "Ge", "Ge", "Ge", "Ge", "Ge", "Ge", "Ge", "Ge", "Ge", "Ge", "Ge", "Ge", "Ge", "Ge", "Ge", "Ge", "Ge", "Ge", "Ge", "Ge", "Ge", "Ge", "Ge", "Ge", "Ge", "Ge", "Ge", "Ge", "Ge", "Ge", "Ge", "Ge", "Ge", "Ge", "Ge", "Ge", "Ge", "Ge"], "positions_A": [[7.991, 11.279, 0.964], [7.983, 1.315, 3.008], [1.998, 2.719, 3.002], [1.998, 4.195, 1.032], [7.944, 11.188, 4.988], [7.984, 1.33, 6.965], [1.998, 2.738, 6.954], [1.998, 4.165, 4.972], [7.989, 5.632, 0.974], [7.982, 6.997, 3.008], [1.998, 8.389, 2.989], [1.998, 9.848, 1.013], [7.992, 5.576, 4.986], [7.984, 7.004, 6.965], [1.998, 8.403, 6.956], [1.998, 9.821, 4.969], [3.996, 11.279, 0.964], [4.005, 1.315, 3.008], [5.994, 2.735, 2.982], [5.994, 4.198, 1.013], [4.043, 11.188, 4.988], [4.004, 1.33, 6.965], [5.994, 2.751, 6.959], [5.994, 4.165, 4.966], [3.998, 5.632, 0.974], [4.006, 6.997, 3.008], [5.994, 8.431, 3.043], [5.994, 9.851, 1.031], [3.996, 5.576, 4.986], [4.003, 7.004, 6.965], [5.994, 8.436, 6.921], [5.994, 9.816, 4.982], [7.989, 11.227, 8.959], [7.984, 1.329, 10.958], [1.998, 2.737, 10.94], [1.998, 4.166, 8.947], [7.945, 11.178, 12.934], [7.983, 1.356, 14.899], [1.998, 2.784, 14.942], [1.998, 4.156, 12.92], [7.986, 5.588, 8.959], [7.984, 7.002, 10.958], [1.998, 8.401, 10.938], [1.998, 9.817, 8.947], [7.992, 5.564, 12.935], [7.983, 7.037, 14.897], [1.998, 8.453, 14.95], [1.998, 9.812, 12.921], [3.999, 11.227, 8.959], [4.003, 1.329, 10.958], [5.994, 2.749, 10.934], [5.994, 4.168, 8.947], [4.043, 11.178, 12.934], [4.004, 1.356, 14.899], [5.994, 2.799, 14.956], [5.994, 4.156, 12.923], [4.002, 5.588, 8.959], [4.003, 7.002, 10.958], [5.994, 8.435, 10.977], [5.994, 9.815, 8.949], [3.996, 5.564, 12.935], [4.005, 7.037, 14.897], [5.994, 8.497, 14.894], [5.994, 9.81, 12.91], [-0.001, 0.023, 16.957], [0.001, 1.503, 18.911], [1.998, 2.92, 18.921], [1.998, 4.266, 16.88], [0.0, 0.077, 20.907], [-0.0, 1.486, 22.91], [1.998, 2.9, 22.924], [1.998, 4.315, 20.927], [0.0, 0.075, 24.909], [-0.0, 1.488, 26.905], [1.998, 2.901, 26.924], [1.998, 4.313, 24.923], [0.0, 0.088, 28.906], [0.001, 1.444, 30.935], [1.998, 2.857, 30.881], [1.998, 4.327, 28.92], [-0.003, 5.68, 16.945], [0.001, 7.149, 18.909], [1.998, 8.564, 18.927], [1.998, 9.916, 16.895], [-0.0, 5.727, 20.909], [-0.0, 7.139, 22.91], [1.998, 8.552, 22.924], [1.998, 9.964, 20.928], [-0.0, 5.727, 24.909], [-0.0, 7.14, 26.905], [1.998, 8.553, 26.922], [1.998, 9.964, 24.923], [-0.0, 5.739, 28.904], [0.002, 7.09, 30.936], [1.998, 8.501, 30.874], [1.998, 9.977, 28.917], [3.996, 0.023, 16.957], [3.995, 1.503, 18.911], [5.994, 2.915, 18.928], [5.994, 4.267, 16.895], [3.996, 0.077, 20.907], [3.996, 1.486, 22.91], [5.994, 2.9, 22.925], [5.994, 4.314, 20.929], [3.996, 0.075, 24.909], [3.996, 1.488, 26.905], [5.994, 2.901, 26.922], [5.994, 4.313, 24.923], [3.996, 0.088, 28.906], [3.994, 1.444, 30.935], [5.994, 2.851, 30.873], [5.994, 4.326, 28.916], [3.999, 5.68, 16.945], [3.994, 7.149, 18.909], [5.994, 8.56, 18.911], [5.994, 9.918, 16.878], [3.996, 5.727, 20.909], [3.996, 7.139, 22.91], [5.994, 8.553, 22.92], [5.994, 9.964, 20.917], [3.996, 5.727, 24.909], [3.996, 7.14, 26.905], [5.994, 8.554, 26.926], [5.994, 9.964, 24.922], [3.996, 5.739, 28.904], [3.994, 7.09, 30.936], [5.994, 8.498, 30.889], [5.994, 9.976, 28.927]]}, "run_times": ["r²SCAN+rVV10 relaxation of a strained layer in VASP, 2 runs (4 to 32 atoms): 121 to 1,334 s each on 16 vCPUs (AMD EPYC, Intel Xeon).", "r²SCAN and HSE06 levels of a strained layer in VASP, 2 runs (4 to 32 atoms): 413 to 1,647 s each on 16 vCPUs (AMD EPYC).", "r²SCAN levels of a strained layer, without and with spin–orbit coupling, in VASP, 2 runs (4 to 32 atoms): 45 to 728 s each on 16 vCPUs (AMD EPYC).", "r²SCAN relaxation of the superlattice in VASP (128 atoms): 1,784 s on 60 vCPUs (AMD EPYC)."]}